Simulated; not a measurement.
{"formula": "Rh4Zn3Ga", "space_group": "P4/mmm", "property": "relaxed structure and formation energy", "method": {"name": "r²SCAN", "program": "dft", "known_error": "On alloys and other crystals with few anions or none in our tests, it missed measured formation enthalpies by 0.05 eV per atom and volumes by 1.5% on average. Its competing phases and elements may have used one too. Put on one zero, their energies agreed within 0.13 meV per atom in nine of ten, but about one magnetic run in fifty ended in another state."}, "notes": ["A learned potential took the relaxation's first steps, and DFT finished it. No distortion of lower symmetry was looked for, except any that an order of spins or orbitals brings, so the crystal may be unstable against one.", "The hull is built from a list of measured and predicted phases of these elements, in the same method. Most of those were relaxed by a learned potential and then loosely by DFT, which in a few left the potential's cell as it was.", "In our tests the cohesive energies of 22 transition metals missed by 0.4 eV per atom on average, and a compound carries its elements' errors in proportion.", "The states at the Fermi level are averaged over about 0.1 eV.", "A label such as Zn1 counts that element's sites, in the structure's order.", "The formation energy is relative to fcc Rh, hcp Zn and α-Ga.", "Our list of phases has no other structure of this formula, so none was compared."], "values": {"formation_energy_eV_per_atom": -0.566, "energy_above_hull_meV_per_atom": 0, "cohesive_energy_eV_per_atom": 4.19, "band_gap_eV": 0.0, "states_at_fermi_level_per_eV_per_atom": 0.36, "unenhanced_sommerfeld_coefficient_mJ_per_K2_per_mol_of_atoms": 0.84, "density_g_per_cm3": 10.57, "volume_Å3_per_atom": 13.31, "magnetic_order": "none", "dimensions_of_bonding": 3, "is_polar": false, "nearest_neighbours_Å": {"Rh–Ga": 2.58, "Rh–Zn": 2.58}, "neighbours": {"Rh": "6 Zn (2 at 2.58 and 4 at 2.59 Å), 2 Ga at 2.58 Å and 6 Rh (1 at 2.96, 4 at 2.99 and 1 at 3.01 Å)", "Zn1": "8 Rh at 2.59 Å and 6 Zn (2 at 2.98 and 4 at 2.99 Å)", "Zn2": "8 Rh at 2.58 Å, 2 Zn at 2.98 Å and 4 Ga at 2.99 Å", "Zn3": "8 Rh at 2.59 Å, 2 Ga at 2.98 Å and 4 Zn at 2.99 Å", "Ga": "8 Rh at 2.58 Å and 6 Zn (2 at 2.98 and 4 at 2.99 Å)"}, "lowest_mixture_of_other_formulas": [{"formula": "Rh6Zn5Ga", "space_group": "Cmmm", "share_of_atoms": 0.5, "formation_energy_eV_per_atom": -0.525, "structure_is_from": "Alexandria"}, {"formula": "Rh3Zn2Ga", "space_group": "P-3m1", "share_of_atoms": 0.5, "formation_energy_eV_per_atom": -0.604, "structure_is_by_analogy": true}], "energy_above_that_mixture_meV_per_atom": -2}, "structure": {"cell": {"a": 4.224, "c": 5.968}, "sites": [["Rh", "4i", 0, 0.5, 0.2524], ["Zn", "1a", 0, 0, 0], ["Zn", "1b", 0, 0, 0.5], ["Zn", "1c", 0.5, 0.5, 0], ["Ga", "1d", 0.5, 0.5, 0.5]], "relaxed_in": "r²SCAN", "before_relaxation": {"source": "a calculated one from the Open Quantum Materials Database", "space_group": "P4/mmm", "cell": {"a": 4.269, "c": 6.058}, "sites": [["Rh", "4i", 0, 0.5, 0.2527], ["Zn", "1a", 0, 0, 0], ["Zn", "1b", 0, 0, 0.5], ["Zn", "1c", 0.5, 0.5, 0], ["Ga", "1d", 0.5, 0.5, 0.5]]}}, "notes_on_the_results": {"notes": ["The relaxed crystal is itself among the listed phases, one from OQMD.", "No lower state came from starting with parallel spins."]}, "run_times": {"relaxation_and_ground_state": ["The learned potential PET-MAD, first guess at the structure, which DFT may not use (8 atoms): 12 s on 4 vCPUs (AMD EPYC).", "r²SCAN single point, 5 runs (8 atoms): from 6 s (294 k-points, light settings) to 13 s (294 k-points, spin-polarised, light settings) on 4 vCPUs (AMD EPYC), summing to 49 s.", "r²SCAN relaxation (8 atoms, 392 k-points, 5 steps): 22 s on 4 vCPUs (AMD EPYC).", "r²SCAN single point with band energies (8 atoms, 400 k-points, bands at 207 k-points): 14 s on 4 vCPUs (AMD EPYC).", "Together these used 6.5 vCPU-minutes."]}}